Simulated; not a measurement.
{"formula": "RbNaS", "space_group": "P4/nmm", "property": "point defect", "of": {"defect": "Sm on Na's site"}, "method": {"name": "r²SCAN+rVV10 supercell at one k-point, searched from several starting structures in PBEsol, corrected for its size, and set against HSE06's band edges, with the 4f electrons of Sm held in the core, as many as Sm³⁺ has", "program": "VASP 6.6.1, with our DFT code for the band edges and the permittivity, and pydefect 0.10.1 for the correction", "known_error": "This sort of defect wasn't checked systematically, but donors' levels deeper than 0.1 eV were 0.4 eV from measured ones on average, and anion vacancies' 0.6 eV; any level at which the 4f shell of Sm gains or loses an electron is missing, and so is any charge that needs one; formation energies were 0.5 eV off for Schottky and Frenkel pairs, nearly all in halides, and a like calculation of neutral oxygen vacancies was 0.8 eV off."}, "notes": ["Charges from +2 to 0 were calculated, in a supercell of 48 atoms whose images lie 12.0 Å apart. There, at one mean-value k-point, away from Γ, VASP relaxed ten defect structures with PBEsol, and then, with r²SCAN+rVV10, the best at each charge that the defect held. A relaxation stops, often at its first step in the second functional, once it is predicted to gain under 4 meV more in the first or 8 meV in the second, and that gain is counted. One that runs out of steps may have up to 50 meV left. The size correction (after Kumagai and Oba) uses a static permittivity of 6.9 to 7.6 by axis.", "The competing phases have Sm only as trivalent, so a real phase with another valence could raise the defect's least cost.", "The 4f electrons of Sm are held in the core, so any band edge, level or trapping that they would bring is left out.", "The remaining notes are on the crystal's structure and ground state.", "The gap in r²SCAN+rVV10 is typically 20 to 30% too narrow, by our tests."], "caution": "Some of these results are doubtful; see the notes after them.", "structure": {"origin_choice": 2, "cell": {"a": 4.664, "c": 7.508}, "sites": [["Rb", "2c", 0.25, 0.25, 0.3509], ["Na", "2a", 0.75, 0.25, 0], ["S", "2c", 0.25, 0.25, 0.7943]], "relaxed_in": "r²SCAN+rVV10", "starting_structure": "a measured one from the Crystallography Open Database"}, "values": {"host_band_gap_eV": 3.46, "stable_charges": [2, 1], "further_charges_may_be_stable": true, "transition_levels": [{"charges": "+2/+1", "above_valence_band_eV": null, "below_conduction_band_eV": null}], "formation_energy_with_fermi_level_at_valence_band_top_eV": {"+2": -3.6, "+1": null}, "formation_energy_with_fermi_level_in_mid_gap_eV": -0.13, "growth_for_these_energies": {"favours_the_defect": "most", "chemical_potentials_from_elements_at_0_K_eV": {"Sm": -0.84, "Na": 0.0}, "in_equilibrium_with": ["elemental Na", "elemental Rb", "solid RbSmS₂ from the Materials Project"]}, "unpaired_electrons_outside_4f_shells": {"+2": 0, "+1": 1}}, "ground_state": {"method": "r²SCAN+rVV10", "program": "our DFT code", "energy_above_hull_meV_per_atom": 0, "magnetic_order": "none"}, "notes_on_the_results": {"notes": ["Aligned by the mean electrostatic potential, HSE06's valence-band top lies 0.41 eV below r²SCAN+rVV10's, and its conduction-band bottom 0.08 eV above r²SCAN+rVV10's, whose gap is 2.98 eV with the supercell's settings. Unless it is said below, a deep level stays put while those edges move, so its depth changes by that edge's shift.", "It isn't known whether the defect can turn negative.", "At a charge of +2, it has 4 S at 2.65 Å and 4 Na at 3.45 Å, where Na had 4 S at 2.80 Å and 4 Na at 3.30 Å. At a charge of +1 the defect has the localised electron. 61% of its orbital is on one Sm. The Sm's 4 bonds to S, of 2.65 Å, lengthen by 0.07 Å.", "The following capture's numbers are only for information, and aren't settled, since the energy of one of its two charges isn't. At a charge of +1 the defect can capture a hole from the valence-band top, which frees 2.45 eV. The atoms then move, by 3.3 amu^½ Å in mass-weighted distance, and give 0.52 eV to phonons, so the emission peaks at 1.93 eV. Of that relaxation, 0.21 eV is the correction for the cell's size, mostly for the ions' polarisation beyond it. The motion and its forces are only those within the cell. By the forces that set off that motion, the phonons' mean energy is 28 meV, and so the Huang–Rhys factor is 18. That makes the band 0.28 eV wide at half its height in the cold, and 0.40 eV at 300 K. The two states' parabolas cross 1.8 eV up, which is the classical barrier to capture without light. Any error in HSE06's gap passes into these energies.", "At a charge of +1 the electron settles deeply on Sm, whose empty d levels r²SCAN may put far too low, so that charge's energy and levels aren't settled. Whether a charge more negative than +1 is stable isn't known, since that turns on an energy that this method can't give.", "These numbers aren't settled, and are only for information. With the Fermi level at the valence-band top, the formation energy came out at −1.15 eV at a charge of +1 and 2.24 eV or less at 0. A bound isn't a run's energy, but that of the next charge with a weakly bound carrier added. A localised carrier's energy is from an orbital of the distorted cell without it, and moves with its band edge from r²SCAN to HSE06. Counted from the valence-band top, the runs put the level (+2/+1) at 2.45 eV.", "With the Fermi level less than 1.80 eV above the valence-band top its energy is below zero, so it would form until it had pushed the Fermi level back.", "Only the nearest neighbours are listed, so longer bonds may be left out. HSE06 often makes so wide a gap too narrow, by a few tenths of an eV or, in the widest, by over 2 eV, so levels may lie further from one edge or both than is given, and one just inside the true gap may be missed. The edges' error also passes into the formation energies of charged states, and of those with a shallow or localised carrier.", "The remaining notes are on the crystal's structure and ground state.", "Learned potentials relaxed some other structures of this formula and put them higher, and DFT didn't calculate them, so one may still be lower."]}, "run_times": {"this_property": ["Our DFT code, r²SCAN single point, 2 runs (6 atoms): 6 s (75 k-points) and 9 s (256 k-points) on 4 vCPUs (AMD EPYC).", "Our DFT code, r²SCAN single point with band energies, 3 runs (6 atoms, 75 k-points): from 4 s (bands at 5 k-points) to 10 s (bands at 63 k-points) on 4 vCPUs (AMD EPYC), summing to 22 s.", "Our DFT code, HSE06 single point (6 atoms, 32 k-points): 8 s on 16 vCPUs (Intel Xeon).", "Our DFT code, r²SCAN single point with band energies (6 atoms, 128 k-points, bands at 4 k-points): 5 s on 4 vCPUs (Intel Xeon).", "Our DFT code, r²SCAN DFPT Γ-point phonons, permittivity and Born charges with their ground state (6 atoms, 75 k-points, further k-points of its own for the field's response): 22 s on 4 vCPUs (Intel Xeon).", "pydefect, finite-size charge corrections, 9 runs: 2 to 4 s each on 4 vCPUs (AMD EPYC), summing to 25 s.", "Its runs, timed or not, include those on the perfect crystal, and any on an element, but not those behind its hull of competing phases."]}}